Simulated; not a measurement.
{"formula": "Cu2MgSiSe4", "space_group": "Pmn2_1", "property": "point defect", "of": {"defect": "Cr on Mg's site"}, "method": {"name": "HSE06 supercell at one k-point, with the atoms relaxed from where r²SCAN left them after a search in PBEsol, and corrected for its size, with r²SCAN's changes of energy in a larger supercell of 160 atoms", "program": "VASP 6.6.1, with our DFT code for the band gap and the permittivities, and pydefect 0.10.1 for the correction", "known_error": "Twelve levels of V to Ni in five semiconductors, none an oxide or halide, lay 0.2 eV too near the valence band on average and up to 0.75; those tests had no larger supercell and no relaxation in the hybrid."}, "notes": ["Charges from +4 to −4 were calculated, in a supercell of 64 atoms whose images lie 12.3 Å apart. There, at one mean-value k-point, away from Γ, VASP relaxed 61 defect structures with PBEsol, and then, with r²SCAN, the best at each charge that the defect held. A relaxation stops, often at its first step in the second functional, once it is predicted to gain under 4 meV more in the first or 8 meV in the second, and that gain is counted. One that runs out of steps may have up to 50 meV left. The size correction (after Kumagai and Oba) uses a static permittivity of 8.8 to 9.3 by axis.", "Where Cr has a partly filled d or f shell, its levels are less sure, since its starting structures and spins come from semilocal functionals, and a hybrid too can misplace such a shell.", "Only the nearest neighbours are listed, so longer bonds may be left out.", "The remaining notes are on the crystal's structure and ground state.", "r²SCAN puts Cu's and Ag's filled d levels too high, so such a compound's gap is typically 0.6 to 1.1 eV too narrow, and can close."], "structure": {"cell": {"a": 7.955, "b": 6.782, "c": 6.514}, "sites": [["Cu", "4b", 0.2474, 0.177, 0], ["Mg", "2a", 0, 0.3461, 0.4889], ["Si", "2a", 0, 0.6764, 0.9913], ["Se", "2a", 0, 0.3533, 0.8868], ["Se", "2a", 0, 0.6967, 0.344], ["Se", "4b", 0.2315, 0.8409, 0.8678]], "relaxed_in": "r²SCAN", "starting_structure": "a measured one from the Crystallography Open Database"}, "values": {"host_band_gap_eV": 2.18, "stable_charges": [0, -1], "transition_levels": [{"charges": "0/-1", "above_valence_band_eV": 1.34, "below_conduction_band_eV": 0.84}], "capture_of_a_carrier": {"charge_before": -1, "captures": "hole", "zero_phonon_line_eV": 1.34, "relaxation_energy_eV": 0.17, "mean_phonon_energy_meV": 33, "huang_rhys_factor": 5.1, "classical_barrier_to_nonradiative_capture_eV": 2.06, "emission_peak_if_radiative_eV": 1.17, "emission_width_at_300_K_eV": 0.23}}, "ground_state": {"method": "r²SCAN", "program": "our DFT code", "energy_above_hull_meV_per_atom": 14, "magnetic_order": "none"}, "notes_on_the_results": {"notes": ["VASP then relaxed the perfect cell and six of the defect's structures in HSE06, on the same lattice. The perfect cell's atoms moved by up to 0.02 Å, which gained 0.08 eV, and the defect's structures were given the same moves beforehand. The valence-band top is the perfect cell's highest level, moved by r²SCAN's step from its k-point to the true top. The gap of 2.18 eV is HSE06's by our DFT code on r²SCAN's structure, plus the 0.08 eV by which relaxing widened it at the cell's k-point.", "With r²SCAN, VASP also relaxed the states that are stable or nearly so in a larger supercell, of 160 atoms whose images lie 15.9 Å apart, and corrected them likewise. That changed their energies by +0.04 eV at +1, +0.01 eV at 0 and −0.03 eV at −1. HSE06 wasn't run in that cell, and its energies at those charges are given the same changes.", "As the Fermi level rises through the gap, the defect's charge goes from 0 to −1. (0/−1) lies 1.34 eV above the valence-band top and 0.84 eV below the conduction-band bottom. No positive state was found to be stable in the gap (though the crossing (+1/0) lies only 0.08 eV inside the valence band).", "Counting from the valence-band top, the study from r²SCAN's energies, in HSE06's gap of 2.10 eV on r²SCAN's structure, has (0/−1) at 1.37 eV.", "At a charge of 0, with four unpaired electrons and 95% of the atoms' spin on one Cr, it has 4 Se at 2.49 to 2.61 Å, where Mg had 4 Se at 2.55 to 2.60 Å. At a charge of −1, with five unpaired electrons and 95% of the atoms' spin on one Cr, it has 4 Se at 2.58 to 2.61 Å, where Mg had 4 Se at 2.55 to 2.60 Å.", "The defect's own relaxation in HSE06 gained 0.01 eV at +1, 0.01 eV at 0, 0.01 eV at −1, 0.03 eV at −2 and 0.08 eV at −4.", "At a charge of −1 the defect can capture a hole from the valence-band top, which frees 1.34 eV. The atoms then move, by 2.2 amu^½ Å in mass-weighted distance, and give 0.17 eV to phonons, so the emission peaks at 1.17 eV. Of that relaxation, 0.06 eV is the correction for the cell's size, mostly for the ions' polarisation beyond it. The motion and its forces are only those within the cell. By the forces that set off that motion, the phonons' mean energy is 33 meV, and so the Huang–Rhys factor is 5.1. That makes the band 0.17 eV wide at half its height in the cold, and 0.23 eV at 300 K. The two states' parabolas cross 2.1 eV up, which is the classical barrier to capture without light. Any error in HSE06's gap passes into these energies. Stiff modes rule the phonons' mean energy, so the Huang–Rhys factor is a lower bound. This isn't the light of a transition within Cr's own d or f shells, which wasn't calculated. In our one test, HSE06 put the emission of C in GaN 0.6 eV too low.", "These further numbers aren't settled. Another state at a charge of −2 isn't counted, since a carrier is held only weakly or loosely, and a distortion that wasn't calculated might trap it. If it is counted, then by HSE06's own states, at +1, 0, −1, −2 and −4, the uncounted state at a charge of −2 misses being stable by 0.75 eV. The energy of so spread an electron depends on the cell. At its one k-point, the perfect crystal's lowest empty level lies 0.50 eV above the conduction-band bottom, and the electron gains up to 0.09 eV by exchange with itself."]}, "run_times": {"this_property": ["Our DFT code, r²SCAN single point (16 atoms, 36 k-points): 23 s on 4 vCPUs (AMD EPYC).", "Our DFT code, HSE06 single point with band energies (16 atoms, 54 k-points, bands at 5 k-points): 5.0 min on 16 vCPUs (AMD EPYC).", "Our DFT code, r²SCAN single point with band energies (16 atoms, 54 k-points, bands at 4 k-points): 20 s on 4 vCPUs (AMD EPYC).", "Our DFT code, r²SCAN DFPT Γ-point phonons, permittivity and Born charges with their ground state (16 atoms, 72 k-points, further k-points of its own for the field's response): 10 min on 4 vCPUs (Intel Xeon 6975P-C).", "pydefect, finite-size charge corrections, 66 runs: 1 to 4 s each on 4 vCPUs, summing to 2.8 min.", "Its runs, timed or not, include those on the perfect crystal, and the semilocal search for the defect's structures."]}}